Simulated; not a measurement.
{"formula": "Cs2ReBr2Cl4", "space_group": "I4/mmm", "property": "band gap", "method": {"name": "HSE06, without phonons or spin–orbit coupling", "program": "dft", "known_error": "In our one test on a magnet of a 4d or 5d metal HSE06's gap was about 2 eV wider than the measured one, and in 44 magnetic insulators of 3d metals it missed by 0.7 eV on average."}, "notes": ["Whether the gap is direct is judged in the zone of the magnetic cell, which is twice as large as the crystal's primitive cell and folds its bands.", "Excitations within a partly filled d shell can absorb light far below this gap.", "Spin–orbit coupling, which is left out, may change this gap.", "The remaining notes are on the crystal's structure and ground state.", "The magnetic orders were compared without spin–orbit coupling, which is strong on Re, and can change which is lowest.", "r²SCAN+rVV10 can choose the wrong magnetic order, or give one to a crystal that really has none."], "values": {"band_gap_eV": 3.06, "gap_type": "direct", "least_direct_gap_eV": 3.06, "band_gap_with_spin_orbit_eV": null}, "structure": {"cell": {"a": 7.41, "c": 10.063}, "sites": [["Cs", "4d", 0, 0.5, 0.25], ["Re", "2a", 0, 0, 0], ["Br", "4e", 0, 0, 0.2507], ["Cl", "8h", 0.226, 0.226, 0]], "relaxed_in": "r²SCAN+rVV10", "starting_structure": "a calculated one from the Alexandria database"}, "ground_state": {"method": "r²SCAN+rVV10", "program": "dft", "energy_above_hull_meV_per_atom": 2, "band_gap_eV": 1.97, "band_gap_with_spin_orbit_eV": 1.72, "magnetic_order": "antiferromagnetic"}, "notes_on_the_results": {"notes": ["HSE06 with spin–orbit coupling isn't set up here for magnets. The change that the coupling makes in r²SCAN+rVV10 would leave a gap of 2.80 eV, but what it does to this partly filled shell there needn't hold in HSE06."]}, "run_times": {"this_property": ["HSE06 single point with band energies (18 atoms, 18 k-points, bands at 6 k-points, spin-polarised): 49 s on 16 vCPUs (Intel Xeon)."]}}